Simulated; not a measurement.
{"formula": "LaInOSe2", "space_group": "Aem2", "property": "spin–orbit splittings at the band edges", "method": {"name": "r²SCAN with spin–orbit coupling", "program": "dft", "known_error": "In our tests on 11 semiconductors with no atom heavier than tellurium, r²SCAN's split-off energies were typically 5% under the measured ones (in Carrier and Wei, arXiv:cond-mat/0403409), while its gaps are usually too narrow, and its spin splittings have had only one test against measurement (Sakano et al., arXiv:1205.3005)."}, "notes": ["The bands, and so the gap, were made self-consistent with spin–orbit coupling, with no atom moved.", "Coordinates of k are in the reciprocal axes of the conventional cell.", "The remaining notes are on the crystal's structure and ground state.", "The gap in r²SCAN is typically 20 to 30% too narrow, by our tests."], "structure": {"cell": {"a": 13.417, "b": 5.831, "c": 5.927}, "sites": [["La", "4c", 0.0899, 0.25, 0], ["In", "4c", 0.3907, 0.25, 0.4379], ["O", "4a", 0, 0, 0.2483], ["Se", "4c", 0.2059, 0.25, 0.5009], ["Se", "4c", 0.4134, 0.25, 0.9843]], "relaxed_in": "r²SCAN", "starting_structure": "a guess, made by putting other elements into another crystal's structure, and relaxing or resizing it with learned potentials"}, "values": {"r²SCAN_gap_without_the_coupling_eV": 1.31, "r²SCAN_gap_with_the_coupling_eV": 1.17, "valence_top_at": "Γ", "conduction_bottom_at": "near k = (0.33, 0, 0)", "valence_spin_splitting_meV": 0, "valence_spin_splitting_coefficient_α_eV_Å": "under 0.05", "conduction_spin_splitting_meV": 6, "conduction_spin_splitting_coefficient_α_eV_Å": "under 0.05"}, "ground_state": {"method": "r²SCAN", "program": "dft", "energy_above_hull_meV_per_atom": 0, "magnetic_order": "none"}, "notes_on_the_results": {"notes": ["Without the coupling, neither edge is a threefold level that lies clear of the other bands, so no split-off energy is given.", "Spins at the valence edge: the band's two branches lie within 1 meV of each other. Near Γ they have no splitting that is linear in k, or one with a coefficient under 0.05 eV Å. The fit gives about 0.005, which is too small to be resolved here.", "Spins at the conduction edge: the band's two branches lie 5.8 meV apart. The edge lies 0.078 Å⁻¹ from the zone-boundary point k = (0.5, 0, 0), where time reversal makes them meet, and 2.1 meV lower than the band there. Near that point they have no splitting that is linear in k, or one with a coefficient under 0.05 eV Å. The fit gives about 0.039, which is too small to be resolved here."]}, "run_times": {"this_property": ["r²SCAN+SOC single point with band energies (10 atoms, 36 k-points, with a search for the band edges over many further k-points): 52 s on 16 vCPUs (AMD EPYC)."]}}